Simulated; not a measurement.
{"formula": "UPb", "space_group": "I4_1/amd", "property": "surface energy and work function", "of": {"face": "(1 1 2)", "termination": "UPb, with UPb at 2.81 Å beneath it as cut"}, "method": {"name": "r²SCAN on a slab", "program": "dft", "known_error": "In our r²SCAN tests on four faces of Fe and Ni, work functions were 0.25 to 1.0 eV too low, and Fe's mean surface energy matched measurement; other magnets' are untested."}, "notes": ["The slab was started in the crystal's magnetic order, and no other was tried at the face.", "Its f electrons can settle in other orbitals than the crystal's, which isn't checked directly. In our tests that moved a metal's surface energy by about 0.1 J/m², and made an oxide's far too high.", "The surface stress is rough: in our test on one face of a metal, it went from 0.8 to 1.9 N/m with the mesh and the thickness.", "The moments are sizes, for each element's outermost atoms, however deep those lie. Each is within a sphere whose radius is about 0.4 of its atom's shortest bond, so a change in that bond at the face changes the value by that alone.", "The cut breaks 19.1 U–Pb (3.26 to 3.59 Å), 4.8 Pb–Pb (3.59 Å) and 4.8 U–U (3.59 Å) bonds per nm², for the two new faces together.", "The slab is bare and stoichiometric. A learned potential (PET-OMat) chose its cut and starting positions, from which r²SCAN relaxed it. A reconstruction may have been missed, and no other thickness was tried.", "The values leave out spin–orbit coupling.", "The remaining notes are on the crystal's structure and ground state.", "A real form can lie above another if it is made at high pressure or temperature. DFT can also misrank two forms, as r²SCAN puts rutile above anatase, and hcp Co above bcc.", "A partly filled 5f shell has several states in r²SCAN, and a calculation can end in one that is up to 0.1 eV per atom above the lowest, with another gap and another ranking of the magnetic orders. In our tests, r²SCAN's volumes for metals with moments on uranium ran from 4% too small to 7% too large.", "DFT can miss strong correlation in the 5f bands of uranium, so the real states at the Fermi level may be quite different.", "r²SCAN can give a metal moments that are too large, or that the real one lacks, and can choose the wrong order."], "caution": "Some of these results are doubtful; see the notes after them.", "structure": {"origin_choice": 2, "cell": {"a": 4.617, "c": 11.023}, "sites": [["U", "4a", 0, 0.75, 0.125], ["Pb", "4b", 0, 0.25, 0.375]], "relaxed_in": "r²SCAN", "starting_structure": "a measured one from the Crystallography Open Database", "slab": {"atoms": 32, "thickness_A": 11.2, "surface_cell": {"a": 9.15, "b": 9.15, "gamma": 88.9}}}, "values": {"surface_energy_J_per_m2": 0.83, "work_function_eV": 3.68, "tensile_surface_stress_averaged_over_directions_N_per_m": 0.2, "outer_atoms_move_out_from_slab_middle_A": {"Pb": -0.06, "U": {"least": -0.5, "greatest": -0.38}}, "moment_within_spheres_of_topmost_atoms_μB": {"U": 2.67}, "their_moment_within_spheres_in_the_crystal_μB": {"U": 2.79}}, "ground_state": {"method": "r²SCAN", "program": "dft", "energy_above_hull_meV_per_atom": 87, "magnetic_order": "antiferromagnetic"}, "notes_on_the_results": {"notes": ["Those differ slightly, which adds to the error of any difference between the runs, and can by itself fail a check.", "The final run leaves forces of up to 0.23 eV/Å, so the slab isn't fully relaxed.", "The remaining notes are on the crystal's structure and ground state.", "Its volume ends 7% larger than in the measured structure from which it began, which is beyond the usual error.", "The crystal lies 87 meV per atom above another structure of this formula, one built by analogy in space group P4/mmm.", "The ground state's moments on uranium are the spins alone, without the orbital moments that spin–orbit coupling brings. The real moments on uranium, and their order, may be quite different, and in many such metals they vanish.", "Relaxing the crystal in its magnetic order failed or led to another order, so its structure is not its own minimum."]}, "run_times": {"this_property": ["The learned potential PET-OMat, first guess at the structure, which DFT may not use (8 atoms): 9 s on 4 vCPUs (AMD EPYC).", "The learned potential PET-OMat, screening and relaxations of candidate slabs, 3 runs (at most 96 atoms): from 60 s (1 face) to 2.4 min (12 faces) on 16 vCPUs (AMD EPYC), summing to 4.5 min.", "r²SCAN relaxation in a fixed cell, 3 runs (spin-polarised, cell with vacuum): from 4.2 min (16 atoms, 64 k-points, 10 steps) to 37 min (32 atoms, 24 k-points, 20 steps) on 16 vCPUs (AMD EPYC), summing to 52 min.", "r²SCAN single point, 7 runs (spin-polarised): from 46 s (8 atoms, 864 k-points) to 20 min (32 atoms, 54 k-points, cell with vacuum) on 16 vCPUs (AMD EPYC), summing to 41 min.", "r²SCAN relaxation in a fixed cell (16 atoms, 32 k-points, spin-polarised, cell with vacuum, 9 steps): 34 min on 16 vCPUs (AMD EPYC).", "r²SCAN single point (16 atoms, 72 k-points, spin-polarised, cell with vacuum): 13 min on 32 vCPUs (AMD EPYC).", "Together these used 42 vCPU-hours.", "These runs were for 4 cuts of its faces together."]}}